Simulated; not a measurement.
{"formula": "Sr2Ge", "space_group": "Pnma", "property": "infrared spectrum", "method": {"name": "r²SCAN, from the harmonic vibrations at Γ and the Born charges", "program": "dft", "known_error": "In our tests of r²SCAN on 200 measured infrared and Raman lines of 41 crystals, half of the frequencies were within 1.6% and nine in ten within 7%, soft ones worst, but no intensity was compared with a measurement."}, "notes": ["By symmetry, the optical modes are 6Ag + 3B1g + 6B2g + 3B3g, seen in Raman spectra alone; 5B1u + 2B2u + 5B3u, seen in infrared spectra alone; and 3Au, seen in neither.", "The lines are at their harmonic, transverse frequencies. Stability away from Γ wasn't calculated. Intensities are areas, averaged over directions and for a mole of the formula as it's written. A relative one has the largest as 100, and is null where symmetry forbids the line. Brackets give the direction of the field that is absorbed. Only the main shares of the kinetic energy are given. A line with no motion named may still stretch bonds."], "caution": "Some of these results are doubtful; see the notes after them.", "structure": {"cell": {"a": 8.161, "b": 5.166, "c": 9.586}, "sites": [["Sr", "4c", 0.018, 0.25, 0.1737], ["Sr", "4c", 0.1502, 0.25, 0.5793], ["Ge", "4c", 0.2533, 0.25, 0.8994]], "relaxed_in": "r²SCAN", "starting_structure": "a measured one from the Crystallography Open Database"}, "values": {"infrared_active_lines": 12, "strongest_line_cm-1": 90, "its_intensity_km_per_mol": 176, "total_intensity_km_per_mol": 803, "highest_polar_longitudinal_frequency_cm-1": 170, "lines": [{"frequency_cm-1": 55, "symmetry": "Au", "relative_intensity": null, "raman_active": false, "kinetic_energy": "Sr 65%, Ge 35%"}, {"frequency_cm-1": 57, "symmetry": "B1u (∥ c)", "relative_intensity": 8, "raman_active": false, "kinetic_energy": "Sr 81%, Ge 19%"}, {"frequency_cm-1": 61, "symmetry": "B3u (∥ a)", "relative_intensity": 12, "raman_active": false, "kinetic_energy": "Sr 86%"}, {"frequency_cm-1": 63, "symmetry": "B1g", "relative_intensity": null, "raman_active": true, "kinetic_energy": "Sr 84%, Ge 16%"}, {"frequency_cm-1": 63, "symmetry": "Ag", "relative_intensity": null, "raman_active": true, "kinetic_energy": "Sr 79%, Ge 21%"}, {"frequency_cm-1": 76, "symmetry": "Ag", "relative_intensity": null, "raman_active": true, "kinetic_energy": "Sr 94%"}, {"frequency_cm-1": 77, "symmetry": "B2g", "relative_intensity": null, "raman_active": true, "kinetic_energy": "Sr 98%"}, {"frequency_cm-1": 79, "symmetry": "B3g", "relative_intensity": null, "raman_active": true, "kinetic_energy": "Sr 62%, Ge 38%"}, {"frequency_cm-1": 82, "symmetry": "Au", "relative_intensity": null, "raman_active": false, "kinetic_energy": "Sr 79%, Ge 21%"}, {"frequency_cm-1": 90, "symmetry": "B2u (∥ b)", "relative_intensity": 100, "raman_active": false, "kinetic_energy": "Sr 65%, Ge 35%", "motion": "stretches Sr–Ge"}, {"frequency_cm-1": 90, "symmetry": "Ag", "relative_intensity": null, "raman_active": true, "kinetic_energy": "Sr 77%, Ge 23%"}, {"frequency_cm-1": 91, "symmetry": "B3g", "relative_intensity": null, "raman_active": true, "kinetic_energy": "Sr 72%, Ge 28%"}, {"frequency_cm-1": 94, "symmetry": "B3u (∥ a)", "relative_intensity": 41, "raman_active": false, "kinetic_energy": "Sr 83%, Ge 17%"}, {"frequency_cm-1": 103, "symmetry": "B2g", "relative_intensity": null, "raman_active": true, "kinetic_energy": "Sr 92%"}, {"frequency_cm-1": 103, "symmetry": "B1u (∥ c)", "relative_intensity": 20, "raman_active": false, "kinetic_energy": "Ge 52%, Sr 48%"}, {"frequency_cm-1": 104, "symmetry": "B1g", "relative_intensity": null, "raman_active": true, "kinetic_energy": "Ge 64%, Sr 36%"}, {"frequency_cm-1": 106, "symmetry": "B2g", "relative_intensity": null, "raman_active": true, "kinetic_energy": "Sr 73%, Ge 27%"}, {"frequency_cm-1": 109, "symmetry": "Ag", "relative_intensity": null, "raman_active": true, "kinetic_energy": "Ge 90%"}, {"frequency_cm-1": 118, "symmetry": "B3u (∥ a)", "relative_intensity": 80, "raman_active": false, "kinetic_energy": "Sr 54%, Ge 46%", "motion": "stretches Sr–Ge"}, {"frequency_cm-1": 120, "symmetry": "B1u (∥ c)", "relative_intensity": 46, "raman_active": false, "kinetic_energy": "Ge 53%, Sr 47%", "motion": "stretches Sr–Ge"}, {"frequency_cm-1": 124, "symmetry": "B2g", "relative_intensity": null, "raman_active": true, "kinetic_energy": "Ge 62%, Sr 38%"}, {"frequency_cm-1": 126, "symmetry": "B3u (∥ a)", "relative_intensity": 17, "raman_active": false, "kinetic_energy": "Sr 77%, Ge 23%"}, {"frequency_cm-1": 132, "symmetry": "Ag", "relative_intensity": null, "raman_active": true, "kinetic_energy": "Sr 94%"}, {"frequency_cm-1": 133, "symmetry": "B2g", "relative_intensity": null, "raman_active": true, "kinetic_energy": "Ge 51%, Sr 49%", "motion": "stretches Sr–Ge"}, {"frequency_cm-1": 135, "symmetry": "B1u (∥ c)", "relative_intensity": 0, "raman_active": false, "kinetic_energy": "Sr 99%"}, {"frequency_cm-1": 137, "symmetry": "Au", "relative_intensity": null, "raman_active": false, "kinetic_energy": "Sr 56%, Ge 44%", "motion": "stretches Sr–Ge"}, {"frequency_cm-1": 139, "symmetry": "B2u (∥ b)", "relative_intensity": 59, "raman_active": false, "kinetic_energy": "Sr 64%, Ge 36%", "motion": "stretches Sr–Ge"}, {"frequency_cm-1": 143, "symmetry": "B3g", "relative_intensity": null, "raman_active": true, "kinetic_energy": "Sr 66%, Ge 34%", "motion": "stretches Sr–Ge"}, {"frequency_cm-1": 147, "symmetry": "B1u (∥ c)", "relative_intensity": 69, "raman_active": false, "kinetic_energy": "Sr 55%, Ge 45%", "motion": "stretches Sr–Ge"}, {"frequency_cm-1": 148, "symmetry": "B1g", "relative_intensity": null, "raman_active": true, "kinetic_energy": "Sr 80%, Ge 20%", "motion": "stretches Sr–Ge"}, {"frequency_cm-1": 149, "symmetry": "Ag", "relative_intensity": null, "raman_active": true, "kinetic_energy": "Ge 55%, Sr 45%", "motion": "stretches Sr–Ge"}, {"frequency_cm-1": 151, "symmetry": "B3u (∥ a)", "relative_intensity": 2, "raman_active": false, "kinetic_energy": "Ge 71%, Sr 29%", "motion": "stretches Sr–Ge"}, {"frequency_cm-1": 154, "symmetry": "B2g", "relative_intensity": null, "raman_active": true, "kinetic_energy": "Sr 50%, Ge 50%", "motion": "stretches Sr–Ge"}]}, "ground_state": {"method": "r²SCAN", "program": "dft", "energy_above_hull_meV_per_atom": 0, "magnetic_order": "none"}, "notes_on_the_results": {"notes": ["The second strongest line, at 118 cm⁻¹, is 80% as strong as the strongest, so a small error could make them change places.", "The Born charges, as means over directions and each element's atoms, are 1.87 for Sr and −3.73 for Ge.", "The remaining notes are on the crystal's structure and ground state.", "At its size, the gap in r²SCAN is typically 20 to 40% too narrow, by our tests, and can be under half the real one."]}, "run_times": {"this_property": ["r²SCAN DFPT Γ-point phonons, permittivity and Born charges with their ground state (12 atoms, 108 k-points, 108-point k-mesh for the density and further k-points of its own for the field's response): 2.0 min on 16 vCPUs (AMD EPYC)."]}}